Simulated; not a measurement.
{"formula": "CsV3O8", "space_group": "P2_1/m", "property": "Bader charges", "method": {"name": "r²SCAN, with Bader's analysis of the density", "program": "our DFT code", "known_error": "In our tests on over 100 crystals, our DFT code's and VASP's mean charges of an element differed by 0.01 e in the median, and by about 0.3 e at most, in perchlorates, where our DFT code's match a calculation with all the electrons."}, "notes": ["Sites are numbered by element in the order of the structure's list, and are given only where an element's atoms differ by 0.05 e or more.", "A Bader charge is not an oxidation state: in a salt it's usually smaller, and in an alloy it also counts how the atoms share the space.", "Our own script averages the atoms' charges, and gives any maximum of the density on a bond between two like atoms of a non-metal or metalloid to those atoms.", "The remaining notes are on the crystal's structure and ground state.", "In our tests on thirteen oxides of pentavalent V, the gap in r²SCAN was from 13% narrower than the measured one to 30% wider, and more often wider."], "caution": "The crystal's structure or ground state is in some doubt; see the notes after the results.", "values": {"mean_charges_e": {"Cs": 0.93, "V": 2.29, "O": -0.98}, "charges_of_unlike_sites_e": {"O1": -1.11, "O2": -0.78, "O3": -1.01, "O4": -1.12, "O5": -0.83}, "mean_basin_volumes_Å3": {"Cs": 36.0, "V": 6.8, "O": 15.0}}, "structure": {"cell": {"a": 5.033, "b": 8.519, "c": 8.298, "beta": 96.35}, "sites": [["Cs", "2e", 0.0645, 0.25, 0.4463], ["V", "2e", 0.0816, 0.25, 0.9371], ["V", "4f", 0.4331, 0.5566, 0.1719], ["O", "2e", 0.4288, 0.25, 0.7631], ["O", "2e", 0.8938, 0.25, 0.0784], ["O", "4f", 0.1079, 0.6024, 0.2084], ["O", "4f", 0.3223, 0.0892, 0.9967], ["O", "4f", 0.4454, 0.5562, 0.685]], "relaxed_in": "r²SCAN", "starting_structure": "a calculated one from the Materials Project"}, "ground_state": {"method": "r²SCAN", "program": "our DFT code", "energy_above_hull_meV_per_atom": 0, "magnetic_order": "none"}, "notes_on_the_results": {"notes": ["The remaining notes are on the crystal's structure and ground state.", "Learned potentials relaxed some other structures of this formula and put them higher, and DFT didn't calculate them, so one may still be lower."]}, "run_times": {"this_property": ["Our DFT code, r²SCAN single point with Bader charges (24 atoms, 120 k-points): 16 s on 16 vCPUs (AMD EPYC)."]}}